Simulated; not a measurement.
{"formula": "Mg3Rh4Si", "space_group": "R-3m", "property": "optical response and colour of a metal", "method": {"name": "r²SCAN", "program": "dft", "known_error": "In our tests on 21 metals, its reflectance near 633 nm missed the measured one by 4 percentage points in the median, but by 19 to 28 in copper, TiN and AuAl₂, and in an earlier test by 38 in VN."}, "notes": ["The spectrum is that of independent particles, without local fields or spin–orbit coupling. The free electrons' damping isn't calculated, but taken as 0.1 eV. The transitions between bands are smeared by 0.1 eV, and their lifetimes, which would smooth peaks and dips, are left out.", "A reflectance is a flat surface's at normal incidence, and the colour is that of its mirror reflection in daylight. They and ε are means over polarisations. The film is free-standing and has that mean ε, and the sunlight is AM1.5G. The sphere is far smaller than the wavelength, and a value for a range is a mean over photon energy.", "The lowest plasmon is taken as the first energy at which ε₁ rises through zero with an ε₂ under 2, or under 5 if that zero is sharp. The strongest peak of energy loss can lie far higher. Over 8 eV ε₁ often grazes zero, so the plasmon can be many eV wide, and another zero could have counted. Its energy hasn't been tested against measurement."], "values": {"unscreened_plasma_energy_of_free_electrons_eV": 5.5, "least_unscreened_plasma_energy_over_polarisations_eV": 5.42, "polarisation_of_plasmon_and_onset": "none, as they are those of the mean ε", "lowest_plasmon_eV": 18.24, "interband_onset_eV": null, "reflectance_percent": {"450 nm": 48, "550 nm": 52, "633 nm": 56, "650 nm": 56}, "permittivity_at_633_nm": {"ε1": -3.8, "ε2": 16}, "interband_ε2": {"0.5 eV": 47, "0.75 eV": 26, "1 eV": 22, "1.25 eV": 18, "1.5 eV": 17, "2 eV": 15, "3 eV": 10, "5 eV": 6.7}, "plasmonic_quality_−ε1/ε2_at_633_nm": 0.23, "colour_CIELAB": {"L*": 78, "a*": 1, "b*": 4, "C*": 4}, "sunlight_absorbed_by_an_opaque_piece_percent": 39, "daylight_through_a_10_nm_film_percent": 30, "width_of_hyperbolic_range_eV": 0.0, "absorption_of_a_small_sphere_in_water_um2_per_um3": {"400 to 700 nm": 21, "700 to 1350 nm": 6.9}, "mean_interband_ε2_from_800_to_2500_nm": 23}, "structure": {"cell": {"a": 4.293, "c": 20.903}, "sites": [["Mg", "3a", 0, 0, 0], ["Mg", "6c", 0, 0, 0.2528], ["Rh", "6c", 0, 0, 0.1301], ["Rh", "6c", 0, 0, 0.382], ["Si", "3b", 0, 0, 0.5]], "relaxed_in": "r²SCAN", "starting_structure": "a guess, made by putting other elements into another crystal's structure, and relaxing or resizing it with learned potentials"}, "ground_state": {"method": "r²SCAN", "program": "dft", "energy_above_hull_meV_per_atom": 0, "magnetic_order": "none"}, "notes_on_the_results": {"notes": ["The free electrons' plasma energy is 5.50 eV (5.5 across c and 5.4 along c). The mean ε₁ first rises through zero at 4.27 eV, but with an ε₂ of 5.2 that is too damped to count as a plasmon. The lowest zero that is sharp, or has little loss, is the plasmon at 18.24 eV.", "Up to 8 eV, the mean ε₂ of the transitions between bands has a local peak of 7.7 at 5.3 eV. It is already over 1 at 0.3 eV, the lowest energy that is looked at, so no onset is given. A clear window, in which it stays under 1 just above the plasmon, is looked for only where the plasmon lies under 5 eV.", "At 633 nm, depending on the polarisation, it reflects 56% across c and 54% along c, a contrast of 2 points.", "Between 0.5 and 5 eV, a small sphere of it in water absorbs with its most prominent peak at 4.08 eV, where its cross-section for each volume is 63 μm² per μm³ and ε is −0.71 + 5.4i for the polarisation that absorbs most. The sphere's plasmon needs ε₁ near −3.5 and a small ε₂.", "From 5.44 eV to 5.67 eV, ε₁ is negative for one polarisation and positive for another, and that is the widest of several such stretches. But to count as hyperbolic it has to be larger in size than ε₂ in both, and no such range is 0.05 eV wide. Within that stretch it comes nearest at 5.53 eV, where ε is −0.38 + 7.1i across c and 0.35 + 6.8i along c."]}, "run_times": {"this_property": ["r²SCAN single point with independent-particle optics (8 atoms, 500 k-points, 107 bands, k·p interpolation between the k-points): 79 s on 4 vCPUs (AMD EPYC)."]}}